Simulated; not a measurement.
{"formula": "EuPt2Si2", "space_group": "P4/nmm", "property": "relaxed structure and formation energy", "method": {"name": "r²SCAN", "program": "dft", "known_error": "On alloys and other crystals with few anions or none in our tests, it missed measured formation enthalpies by 0.05 eV per atom and volumes by 1.5% on average. Its competing phases and elements may have used any of our builds. Put on one zero, their energies agreed within 0.13 meV per atom in nine of ten, but about one magnetic run in fifty ended in another state."}, "notes": ["A learned potential took the relaxation's first steps, and DFT finished it. No distortion of lower symmetry was looked for, except any that an order of spins or orbitals brings, so the crystal may be unstable against one.", "The values with spin–orbit coupling rest on a further run, with no atom moved and the spins started along c. All the others leave it out.", "The hull is built from a list of measured and predicted phases of these elements, in the same method. Most of those were relaxed by a learned potential and then loosely by DFT, which in a few left the potential's cell as it was.", "In our tests the cohesive energies of 22 transition metals missed by 0.4 eV per atom on average, and a compound carries its elements' errors in proportion.", "The states at the Fermi level are averaged over about 0.1 eV.", "A label such as Pt1 counts that element's sites, in the structure's order.", "The formation energy is relative to distorted bcc Eu (antiferromagnetic in r²SCAN), fcc Pt and diamond Si.", "r²SCAN puts Eu's filled 4f levels too high, which narrows the gap of a compound of divalent Eu or closes it, and its volume can be 5% too small. It also binds trivalent Eu too weakly, by about 0.6 eV for each Eu atom beyond its usual error, in our test against measurement.", "r²SCAN can choose the wrong magnetic order in a metal."], "caution": "Some of these results are doubtful; see the notes after them.", "structure": {"origin_choice": 2, "cell": {"a": 4.241, "c": 9.887}, "sites": [["Eu", "2c", 0.25, 0.25, 0.2556], ["Pt", "2a", 0.75, 0.25, 0], ["Pt", "2c", 0.25, 0.25, 0.6232], ["Si", "2b", 0.75, 0.25, 0.5], ["Si", "2c", 0.25, 0.25, 0.8695]], "relaxed_in": "r²SCAN", "before_relaxation": {"source": "a calculated one from the Open Quantum Materials Database", "space_group": "P4/nmm", "origin_choice": 2, "cell": {"a": 4.261, "c": 9.893}, "sites": [["Eu", "2c", 0.25, 0.25, 0.2554], ["Pt", "2a", 0.75, 0.25, 0], ["Pt", "2c", 0.25, 0.25, 0.6244], ["Si", "2b", 0.75, 0.25, 0.5], ["Si", "2c", 0.25, 0.25, 0.87]]}}, "values": {"formation_energy_eV_per_atom": -1.07, "energy_above_hull_meV_per_atom": 0, "cohesive_energy_eV_per_atom": 5.65, "band_gap_eV": 0.0, "states_at_fermi_level_per_eV_per_atom": 0.68, "unenhanced_sommerfeld_coefficient_mJ_per_K2_per_mol_of_atoms": 1.6, "density_g_per_cm3": 11.17, "volume_Å3_per_atom": 17.78, "magnetic_order": "antiferromagnetic", "kind_of_order_is_decided_in_this_method": true, "net_moment_μB_per_formula_unit": 0.0, "formation_energy_with_spin_orbit_eV_per_atom": -1.065, "band_gap_with_spin_orbit_eV": 0.0, "states_at_fermi_level_with_spin_orbit_per_eV_per_atom": 0.96, "dimensions_of_bonding": 3, "is_polar": false, "nearest_neighbours_Å": {"Pt–Si": 2.44, "Eu–Si": 3.21}, "neighbours": {"Eu": "8 Si (4 at 3.21 and 4 at 3.24 Å) and 8 Pt (4 at 3.23 and 4 at 3.30 Å) [1 more Si at 3.82 Å]", "Pt1": "4 Si at 2.48 Å, 4 Pt at 3.00 Å and 4 Eu at 3.30 Å", "Pt2": "5 Si (1 at 2.44 and 4 at 2.45 Å) and 4 Eu at 3.23 Å", "Si1": "4 Pt at 2.45 Å, 4 Si at 3.00 Å and 4 Eu at 3.21 Å", "Si2": "5 Pt (1 at 2.44 and 4 at 2.48 Å) and 4 Eu at 3.24 Å [1 more Eu at 3.82 Å]"}, "lowest_mixture_of_other_formulas": [{"formula": "Eu2Pt3Si5", "space_group": "Ibam", "share_of_atoms": 0.5, "formation_energy_eV_per_atom": -0.955, "structure_is_from": "the Materials Project"}, {"formula": "EuPt3Si2", "space_group": "C2/m", "share_of_atoms": 0.3, "formation_energy_eV_per_atom": -1.011, "structure_is_by_analogy": true}, {"formula": "EuPt2Si", "space_group": "Cmcm", "share_of_atoms": 0.2, "formation_energy_eV_per_atom": -1.126, "structure_is_from": "Alexandria"}], "energy_above_that_mixture_meV_per_atom": -64}, "notes_on_the_results": {"notes": ["Learned potentials relaxed some other structures of this formula and put them higher, and DFT didn't calculate them. The nearest is in space group I4/mmm, and is estimated to lie about 70 meV per atom higher.", "The relaxed crystal is itself among the listed phases, one built by analogy with a form of LaPt₂Si₂.", "Spin–orbit coupling's change in the states at the Fermi level is so large that it may come from a sharp peak in the density of states, and is then unreliable."]}, "run_times": {"relaxation_and_ground_state": ["r²SCAN single point, 4 runs (10 atoms, spin-polarised): from 13 s (64 k-points) to 31 s (486 k-points) on 4 vCPUs (AMD EPYC), summing to 90 s.", "r²SCAN single point, 7 runs (spin-polarised): from 12 s (10 atoms, 512 k-points) to 32 s (20 atoms, 256 k-points) on 16 vCPUs (AMD EPYC), summing to 2.1 min.", "r²SCAN relaxation, 2 runs (256 k-points, spin-polarised, 5 steps): 16 s (10 atoms) and 67 s (20 atoms) on 16 vCPUs (AMD EPYC).", "r²SCAN single point with band energies (20 atoms, 256 k-points, bands at 150 k-points, spin-polarised): 77 s on 16 vCPUs (AMD EPYC).", "r²SCAN single point with density of states (20 atoms, 75 k-points, 600-point k-mesh for the density of states, spin-polarised): 35 s on 16 vCPUs (AMD EPYC).", "r²SCAN+SOC single point with density of states (20 atoms, 75 k-points, 600-point k-mesh for the density of states): 14 min on 16 vCPUs (AMD EPYC).", "Together these used 5.2 vCPU-hours."]}}